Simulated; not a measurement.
{"material": "amorphous SiO₂/largely crystalline HfO₂ with an oxide layer of 50% Ga and 50% Y", "family": "dipole layers between amorphous silica and largely crystalline hafnia", "design": {"dopant": "Ga", "codopant": "Y", "share": 50}, "added_cations_1e14_per_cm2": {"Ga": 3.63, "Y": 3.63}, "method": "Learned potentials made this structure. NEP89 quenched the two films, and PET-MAD relaxed them, and then, with every mass set to 25 u, melted the middle of the stack at 5000 K, held it at 3200 K for 4.5 ps, cooled it to 1400 K in 9 ps and then to 100 K, and relaxed it. r²SCAN at 500 eV (PAW, Γ point, dipole correction) then relaxed it for up to 12 steps, towards 0.12 eV/Å. Atoms tagged 0 stayed where the potentials put them, and those tagged 2 moved as one body. The undoped stacks' and crystalline oxides' values were calculated beforehand in the DFT code, with the same PAW files. A threshold shift is the vacuum step of a blank, which is the same stack with a layer of HfO₂, less this stack's.", "check_against_measurements": "This method missed its check: for six elements, differences between mean shifts were 0.32 V off, where 0.25 was allowed and predicting no change gives 0.44. That supports a large change's direction, and not its size. The other quantities are unchecked. No measured shift was compared for Ga. Measured with Y alone, in other stacks: −0.14 V for 0.1 nm of its oxide, and −0.22 V for 0.7 nm (Zheng et al., IEEE Transactions on Electron Devices, 2022).", "limits": "There is no silicon channel, gate metal or fixed charge, and the layer was put at the interface by hand. The potentials have no explicit long-range electrostatics. PET-MAD's energies favour large dipoles more than r²SCAN's do, so it probably exaggerates differences between layers. The slab's free faces can set its gap. The melt's height is fixed by an assumed volume for each oxide, which the added thickness mostly repeats.", "note": "This is one small glass. Its step scatters from glass to glass by 0.6 to 1.2 V, depending on the layer, so only the mean of many is a prediction. A state's shares are as the DFT code divides it among the atoms, and another division would give other shares.", "zero_of_the_shifts": "The blank only adds HfO₂ to HfO₂, which should shift nothing, yet its vacuum step lies 0.26 ± 0.05 V from that of the stack with no layer, for an unknown cause. So the zero of these shifts is unsure by about that much, and those from the blank were mostly more negative than the measured ones. This layer's mean shift is negative from the blank and positive from the stack with no layer, so the calculation doesn't show which way it moves a threshold.", "threshold_shift_of_all_cells_V": {"mean": -0.249, "standard_error": 0.071, "cells": 126, "mean_from_the_stack_with_no_layer": 0.009}, "r2SCAN": {"vacuum_step_hafnia_less_silica_eV": -0.873, "slab_gap_eV": 4.023, "highest_filled_state_shares": {"Si": 0.02, "O": 0.94, "Hf": 0.03, "Ga": 0.0, "Y": 0.01}, "lowest_empty_state_shares": {"Si": 0.0, "O": 0.39, "Hf": 0.61, "Ga": 0.0, "Y": 0.0}, "threshold_shift_V": 0.252, "largest_force_left_eV_per_angstrom": 0.099, "dopants": {"Ga": {"effective_coordination_number": 3.84, "oxygen_bond_angstrom": 1.843, "share_of_its_oxygens_on_Si": 0.44, "share_of_its_oxygens_on_Hf": 0.5}, "Y": {"effective_coordination_number": 5.73, "oxygen_bond_angstrom": 2.304, "share_of_its_oxygens_on_Si": 0.45, "share_of_its_oxygens_on_Hf": 0.55}}, "Si_O_Si_bridges": 41, "oxygens_on_one_Si": 14, "O_O_bonds": 0}, "structure_from_the_learned_potentials": {"cell_angstrom": [10.5, 10.5, 29.0], "elements": "Si O O Si Si O O O O Si O O O Si O Si O Si O O O O Si O Si Si Si Si O O Si O O O Si Si Si Si O O O O Si O O O Si O O O O O O O O Si O O O O O O O O O Si O Si O Si O Si O O O Hf O O Hf O Hf Hf Hf O O Hf Hf O Hf O O O Hf O Hf O O O O O Hf Hf O O Hf O Hf O O O O O O Hf Hf O O Hf O O O O O Hf O Hf O O O Hf O Hf O O O Hf Hf O O Hf O O O O O Ga O O Ga O Ga Y O O Ga Y Y O O O O O O Y", "tags": "01111010111010101101110001110011001101001000010100111111110111100010000121221121212121122221121111212221221111211112212212112222221221121211212111111111111111111111", "positions_angstrom": [[6.169, 8.598, 8.499], [1.566, 9.518, 11.788], [9.871, 3.13, 9.89], [8.408, 0.538, 11.492], [7.172, 2.419, 13.622], [3.147, 6.063, 6.74], [3.794, 6.015, 10.273], [7.966, 6.501, 5.996], [5.604, 7.938, 9.863], [8.907, 6.675, 12.028], [9.587, 10.133, 12.133], [3.481, 0.656, 8.159], [2.461, 4.741, 16.521], [1.668, 5.991, 7.43], [7.705, 7.22, 12.997], [1.436, 3.488, 6.131], [1.458, 1.047, 13.594], [2.387, 0.202, 12.566], [7.749, 8.847, 8.69], [2.442, 3.577, 14.066], [5.054, 1.293, 10.157], [2.047, 6.662, 11.935], [9.06, 3.06, 6.476], [9.16, 4.525, 7.121], [2.323, 1.757, 8.347], [10.456, 4.018, 11.128], [5.378, 4.508, 12.32], [2.172, 6.066, 10.453], [2.502, 4.258, 5.118], [5.231, 5.897, 5.34], [8.927, 7.961, 9.322], [8.176, 1.789, 12.492], [0.892, 1.212, 8.869], [1.892, 6.64, 8.91], [5.046, 6.77, 10.886], [1.095, 2.628, 13.827], [6.396, 6.218, 6.484], [0.077, 9.003, 11.541], [6.425, 4.864, 7.421], [9.197, 1.808, 7.51], [9.374, 5.17, 11.691], [5.918, 7.503, 7.339], [6.14, 3.351, 6.844], [2.119, 2.193, 6.795], [5.834, 2.175, 7.914], [3.009, 2.811, 9.395], [3.899, 4.96, 5.767], [5.195, 7.737, 12.225], [10.445, 3.09, 5.536], [4.702, 3.563, 6.095], [9.378, 0.933, 19.594], [4.409, 3.428, 11.607], [1.269, 4.717, 10.503], [0.369, 3.187, 12.453], [6.038, 5.518, 11.193], [3.84, 2.246, 10.698], [0.417, 6.17, 18.216], [8.873, 0.84, 9.952], [7.493, 2.953, 5.961], [3.888, 4.773, 18.999], [8.183, 7.323, 10.654], [10.221, 8.719, 9.939], [5.823, 9.406, 15.281], [9.209, 6.753, 8.328], [0.376, 6.528, 6.509], [5.028, 0.92, 8.578], [7.064, 10.137, 11.459], [9.854, 1.72, 8.992], [5.696, 10.062, 8.078], [9.309, 6.097, 6.879], [1.32, 4.409, 7.49], [2.551, 7.658, 16.375], [7.368, 10.028, 22.065], [3.593, 1.259, 15.534], [2.115, 2.293, 23.83], [5.619, 3.664, 22.355], [6.057, 6.2, 19.533], [2.042, 6.174, 20.085], [3.87, 6.248, 23.458], [0.618, 0.865, 17.679], [2.118, 3.663, 22.357], [3.984, 6.672, 19.663], [9.118, 8.914, 22.358], [1.215, 6.998, 15.674], [5.621, 5.102, 23.881], [7.327, 1.511, 19.879], [0.511, 7.586, 19.692], [7.367, 7.502, 21.873], [0.37, 6.249, 23.458], [0.365, 7.501, 21.873], [9.118, 7.544, 23.831], [5.316, 8.568, 20.194], [2.63, 0.539, 17.16], [5.62, 10.352, 23.88], [3.986, 10.048, 19.763], [2.524, 0.963, 19.445], [8.404, 0.286, 16.789], [8.822, 3.535, 20.264], [2.115, 7.542, 23.833], [9.198, 8.606, 20.33], [2.117, 8.913, 22.359], [7.37, 6.249, 23.457], [3.863, 7.501, 21.874], [7.19, 10.082, 19.11], [0.368, 1.0, 23.455], [0.368, 10.027, 22.067], [0.657, 1.956, 19.64], [8.364, 4.584, 17.254], [3.437, 2.511, 17.708], [0.376, 3.352, 18.295], [0.364, 2.251, 21.871], [7.28, 8.087, 17.526], [0.218, 2.715, 15.151], [7.494, 4.576, 19.199], [7.352, 7.893, 19.648], [9.118, 10.352, 23.881], [3.862, 2.251, 21.872], [6.627, 9.874, 17.142], [0.37, 4.778, 22.068], [2.119, 10.351, 23.882], [2.097, 3.412, 20.223], [5.616, 2.294, 23.826], [8.58, 6.348, 19.194], [1.82, 4.806, 18.426], [2.121, 5.101, 23.882], [3.869, 1.0, 23.456], [9.116, 2.294, 23.827], [3.869, 4.777, 22.067], [5.616, 7.544, 23.829], [9.119, 3.665, 22.355], [7.285, 2.555, 18.265], [7.369, 1.0, 23.454], [3.868, 10.027, 22.068], [5.241, 1.08, 20.03], [5.41, 4.142, 15.973], [5.618, 8.915, 22.356], [4.024, 2.808, 19.645], [7.364, 2.253, 21.87], [5.862, 3.536, 20.246], [3.666, 3.368, 15.842], [9.12, 5.102, 23.881], [7.472, 6.22, 15.406], [7.369, 4.78, 22.065], [2.215, 8.835, 20.171], [2.801, 1.315, 11.468], [4.762, 0.209, 14.472], [5.935, 1.483, 13.951], [2.324, 9.265, 16.452], [9.615, 10.233, 18.135], [3.185, 7.246, 17.877], [7.162, 4.48, 15.8], [5.739, 7.165, 14.485], [4.578, 5.392, 13.422], [3.657, 10.014, 13.244], [6.866, 8.43, 11.781], [2.368, 5.946, 13.986], [9.356, 2.475, 16.75], [3.697, 7.232, 15.258], [6.66, 3.829, 12.998], [10.185, 7.621, 12.319], [10.245, 8.566, 17.999], [4.484, 10.175, 17.832], [7.915, 2.94, 14.995], [9.205, 6.762, 16.972]]}, "structure_after_r2SCAN": {"cell_angstrom": [10.5, 10.5, 29.0], "elements": "Si O O Si Si O O O O Si O O O Si O Si O Si O O O O Si O Si Si Si Si O O Si O O O Si Si Si Si O O O O Si O O O Si O O O O O O O O Si O O O O O O O O O Si O Si O Si O Si O O O Hf O O Hf O Hf Hf Hf O O Hf Hf O Hf O O O Hf O Hf O O O O O Hf Hf O O Hf O Hf O O O O O O Hf Hf O O Hf O O O O O Hf O Hf O O O Hf O Hf O O O Hf Hf O O Hf O O O O O Ga O O Ga O Ga Y O O Ga Y Y O O O O O O Y", "tags": "01111010111010101101110001110011001101001000010100111111110111100010000121221121212121122221121111212221221111211112212212112222221221121211212111111111111111111111", "positions_angstrom": [[6.169, 8.598, 8.499], [1.579, 9.427, 11.598], [9.82, 3.108, 9.878], [8.428, 0.394, 11.388], [7.138, 2.18, 13.451], [3.147, 6.063, 6.74], [3.818, 5.925, 10.212], [7.966, 6.501, 5.996], [5.608, 7.882, 9.843], [8.925, 6.606, 12.008], [9.582, 9.999, 12.079], [3.481, 0.656, 8.159], [2.508, 4.347, 16.414], [1.668, 5.991, 7.43], [7.753, 7.162, 13.001], [1.436, 3.488, 6.131], [1.404, 0.846, 13.462], [2.388, 0.064, 12.434], [7.749, 8.847, 8.69], [2.499, 3.284, 13.958], [5.072, 1.263, 10.153], [2.108, 6.553, 11.92], [9.06, 3.06, 6.476], [9.16, 4.525, 7.121], [2.323, 1.757, 8.347], [10.451, 3.972, 11.105], [5.448, 4.385, 12.241], [2.197, 6.003, 10.423], [2.502, 4.258, 5.118], [5.231, 5.897, 5.34], [8.901, 7.938, 9.318], [8.201, 1.658, 12.344], [0.892, 1.212, 8.869], [1.892, 6.64, 8.91], [5.071, 6.676, 10.836], [1.095, 2.433, 13.726], [6.396, 6.218, 6.484], [0.092, 8.901, 11.47], [6.425, 4.864, 7.421], [9.197, 1.808, 7.51], [9.37, 5.091, 11.703], [5.918, 7.503, 7.339], [6.14, 3.351, 6.844], [2.119, 2.193, 6.795], [5.834, 2.175, 7.914], [3.022, 2.807, 9.383], [3.899, 4.96, 5.767], [5.224, 7.584, 12.214], [10.445, 3.09, 5.536], [4.702, 3.563, 6.095], [9.375, 0.431, 19.36], [4.398, 3.37, 11.573], [1.238, 4.689, 10.444], [0.406, 3.104, 12.385], [6.074, 5.414, 11.118], [3.836, 2.193, 10.674], [0.437, 5.666, 18.05], [8.914, 0.746, 9.88], [7.493, 2.953, 5.961], [3.895, 4.268, 18.871], [8.188, 7.258, 10.642], [10.222, 8.66, 9.882], [5.88, 9.137, 15.046], [9.209, 6.753, 8.328], [0.376, 6.528, 6.509], [5.028, 0.92, 8.578], [7.08, 10.005, 11.341], [9.854, 1.72, 8.992], [5.696, 10.062, 8.078], [9.309, 6.097, 6.879], [1.32, 4.409, 7.49], [2.572, 7.248, 16.303], [7.372, 9.461, 21.873], [3.628, 0.9, 15.363], [2.118, 1.726, 23.639], [5.622, 3.097, 22.164], [6.075, 5.687, 19.354], [2.042, 5.651, 19.928], [3.874, 5.681, 23.266], [0.635, 0.414, 17.457], [2.121, 3.096, 22.166], [3.995, 6.151, 19.539], [9.121, 8.348, 22.166], [1.262, 6.58, 15.558], [5.624, 4.536, 23.69], [7.327, 1.024, 19.678], [0.52, 7.075, 19.511], [7.37, 6.936, 21.682], [0.374, 5.682, 23.266], [0.369, 6.934, 21.682], [9.121, 6.977, 23.639], [5.321, 8.044, 20.003], [2.661, 0.128, 16.967], [5.623, 9.786, 23.689], [3.989, 9.516, 19.54], [2.533, 0.441, 19.219], [8.44, -0.188, 16.589], [8.802, 2.992, 20.064], [2.118, 6.976, 23.641], [9.193, 8.077, 20.135], [2.121, 8.346, 22.168], [7.373, 5.682, 23.266], [3.866, 6.934, 21.683], [7.186, 9.585, 18.918], [0.372, 0.433, 23.264], [0.371, 9.46, 21.876], [0.657, 1.434, 19.443], [8.378, 4.111, 17.091], [3.44, 2.089, 17.544], [0.37, 2.855, 18.137], [0.368, 1.684, 21.68], [7.227, 7.617, 17.278], [0.199, 2.535, 15.033], [7.498, 4.081, 19.014], [7.351, 7.393, 19.429], [9.121, 9.786, 23.69], [3.865, 1.684, 21.68], [6.651, 9.447, 16.966], [0.373, 4.212, 21.877], [2.122, 9.785, 23.69], [2.101, 2.864, 20.049], [5.619, 1.727, 23.635], [8.574, 5.856, 18.975], [1.822, 4.293, 18.292], [2.124, 4.534, 23.691], [3.872, 0.433, 23.264], [9.119, 1.727, 23.635], [3.872, 4.211, 21.876], [5.619, 6.977, 23.638], [9.122, 3.098, 22.164], [7.266, 2.048, 18.042], [7.372, 0.434, 23.262], [3.871, 9.46, 21.876], [5.237, 0.554, 19.83], [5.421, 3.832, 15.848], [5.621, 8.348, 22.165], [4.036, 2.289, 19.474], [7.367, 1.686, 21.679], [5.893, 2.99, 20.053], [3.708, 3.002, 15.711], [9.123, 4.536, 23.69], [7.588, 5.787, 15.2], [7.372, 4.213, 21.874], [2.207, 8.322, 20.006], [2.791, 1.244, 11.402], [4.805, -0.069, 14.261], [5.856, 1.262, 13.631], [2.298, 8.843, 16.364], [9.664, 9.748, 17.896], [3.191, 6.834, 17.797], [7.183, 4.084, 15.643], [5.824, 6.869, 14.48], [4.662, 5.232, 13.362], [3.642, 9.814, 13.054], [6.854, 8.338, 11.81], [2.444, 5.652, 13.887], [9.337, 2.019, 16.589], [3.754, 6.899, 15.213], [6.706, 3.649, 12.901], [10.235, 7.518, 12.252], [10.258, 8.068, 17.814], [4.516, 9.733, 17.622], [7.856, 2.509, 14.874], [9.268, 6.278, 16.77]]}, "run_times": ["melt and quench of 2 cells with the learned potential PET-MAD, 64 runs (164 atoms): 1,965 to 5,488 s each on 4 vCPUs (AMD EPYC, Intel Xeon).", "r²SCAN relaxation, 127 runs (164 atoms): 103 to 983 s each on 16 vCPUs (AMD EPYC, Intel Xeon).", "HSE06 single point, 4 runs (164 atoms): 441 to 606 s each on 16 vCPUs (AMD EPYC)."]}